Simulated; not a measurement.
{"formula": "Sn2OF5", "space_group": "C2/m", "property": "electric field gradients and quadrupole couplings", "method": {"name": "r²SCAN", "program": "dft", "known_error": "In our tests on 74 crystals, 83 quadrupole couplings of various elements lay typically 10% from the measured ones, and within 25% four times in five, though small ones can be far off."}, "notes": ["The gradients are for atoms at rest. Vzz is the tensor's principal value of largest size. A coupling is the size of eQVzz/h, for the isotope's tabulated quadrupole moment Q (Stone, IAEA, INDC(NDS)-0833, 2021). A site's number counts its element's sites in the structure's order.", "Spin–orbit coupling is left out, which can move the gradients at and beside Sn. In our tests it moved some heavy elements' by next to nothing, and Bi's in Bi₂Se₃ by over half.", "The remaining notes are on the crystal's structure and ground state.", "The gap of a halide in r²SCAN is typically 25 to 35% too narrow, by our tests."], "structure": {"cell": {"a": 9.185, "b": 6.685, "c": 8.33, "beta": 116.46}, "sites": [["Sn", "2a", 0, 0, 0], ["Sn", "2c", 0, 0, 0.5], ["Sn", "4i", 0.4718, 0, 0.1759], ["O", "4g", 0, 0.3053, 0], ["F", "4i", 0.1038, 0, 0.2609], ["F", "4i", 0.2225, 0, -0.0014], ["F", "4i", 0.2994, 0, 0.6473], ["F", "8j", 0.087, 0.2908, 0.7001]], "relaxed_in": "r²SCAN", "starting_structure": "a measured one from the Crystallography Open Database"}, "values": {"sites": {"Sn1": {"Vzz_1e21_V_per_m2": 15.4, "asymmetry": 0.11}, "Sn2": {"Vzz_1e21_V_per_m2": 1.85, "asymmetry": 0.15}, "Sn3": {"Vzz_1e21_V_per_m2": 7.53, "asymmetry": 0.42}, "O": {"Vzz_1e21_V_per_m2": -11.2, "asymmetry": 0.26, "Vzz_axis": "at 90° to its shortest bond (to Sn)", "isotope": "17O", "quadrupole_coupling_size_MHz": 6.94, "highest_NQR_line_MHz": 2.06}, "F1": {"Vzz_1e21_V_per_m2": 13.5, "asymmetry": 0.13}, "F2": {"Vzz_1e21_V_per_m2": 13.5, "asymmetry": 0.23}, "F3": {"Vzz_1e21_V_per_m2": 14.1, "asymmetry": 0.0}, "F4": {"Vzz_1e21_V_per_m2": 13.7, "asymmetry": 0.07}}}, "ground_state": {"method": "r²SCAN", "program": "dft", "energy_above_hull_meV_per_atom": 0, "magnetic_order": "none"}, "notes_on_the_results": {"notes": ["By Löwdin's projections, O's p orbital along the axis of Vzz holds 1.88 electrons, and the two across it 1.61 each on average. These counts move charge from anions to cations, so they compare only between sites with like neighbours, and to about 0.03 electron. They can explain a change of tens of percent in a gradient, but no smaller one."]}, "run_times": {"this_property": ["r²SCAN single point with electric field gradients (16 atoms, 180 k-points): 7 s on 16 vCPUs (AMD EPYC).", "r²SCAN single point (16 atoms, 180 k-points): 9 s on 16 vCPUs (AMD EPYC).", "Together these used 4.3 vCPU-minutes."]}}